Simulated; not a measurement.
{"formula": "PtHI", "space_group": "Ama2", "property": "refractive index and optical absorption", "method": {"name": "r²SCAN+rVV10 by independent particles, moved to HSE06's gap, without excitons, local fields, phonons or spin–orbit coupling", "program": "dft", "known_error": "In our tests on 54 crystals with direct gaps over 1.2 eV, it missed the refractive index measured below the gap by 3% on average, while Abbe numbers were about a quarter too high, and absorption near the edge was often only half the measured."}, "notes": ["Local fields would lower the index and the absorption most for light polarised perpendicular to its chains. If p, d or f levels of Pt and I form a band edge, spin–orbit coupling mixes them, which can shrink the spread between polarisations.", "The onsets share the error of HSE06's gap. In our tests on nine compounds of Pd, Pt or Ir without moments, none an oxide, fluoride or chloride, HSE06 missed the measured gap by 0.3 eV on average, either way.", "Coordinates of k are in the reciprocal axes of the conventional cell.", "The remaining notes are on the crystal's structure and ground state.", "In our tests on compounds of Rh, Ir, Pd, Pt or Au with oxygen or a halogen, the gap in r²SCAN+rVV10 was typically 30 to 50% narrower than HSE06's, which may itself be too wide.", "With spin–orbit coupling a gap in r²SCAN+rVV10 is usually too narrow, so it needn't be nearer the real one than the gap without."], "caution": "Some of these results are doubtful; see the notes after them.", "values": {"refractive_index_at_long_wavelengths": 2.85, "electronic_permittivity": 8.11, "refractive_index_at_589_nm": 3.39, "refractive_index_at_589_nm_by_polarisation": {"along a": 4.17, "along b": 3.39, "along c": 2.36}, "birefringence_at_long_wavelengths": 1.101, "birefringence_at_589_nm": 1.803, "abbe_number": null, "onset_of_direct_absorption_at_1_per_μm_eV": 2.33, "onset_above_band_gap_eV": 0.21, "onset_of_direct_absorption_at_10_per_μm_eV": 2.52, "direct_absorption_at_589_nm_per_μm": 0, "efficiency_of_an_ideal_solar_cell_0.5_μm_thick_by_direct_absorption_percent": 14.0}, "structure": {"cell": {"a": 3.914, "b": 15.918, "c": 4.11}, "sites": [["Pt", "4b", 0.25, 0.0578, 0], ["H", "4a", 0, 0, 0.2522], ["I", "4b", 0.25, 0.3405, 0.3353]], "relaxed_in": "r²SCAN+rVV10", "starting_structure": "a calculated one from the Open Quantum Materials Database"}, "ground_state": {"method": "r²SCAN+rVV10", "program": "dft", "energy_above_hull_meV_per_atom": 13, "magnetic_order": "none"}, "notes_on_the_results": {"notes": ["Every transition is moved up by 0.67 eV, which makes the least direct gap 2.33 eV, as in HSE06. The band gap in HSE06 is 2.12 eV, and without phonons nothing is absorbed between the two.", "The transition across r²SCAN+rVV10's least direct gap, at a point near k = (0, 0.83, 0), is allowed: its Kane energy 2|p|²/m is 1.30 eV, as a mean over polarisations (3.9 along a, 0.00 along b and 0.00 along c).", "Some polarisation reaches 1 per μm at 2.33 eV, and at 2.50 eV all of them do, a spread of 0.18 eV. By axis, it is first reached at 2.33 eV along a, 2.46 eV along b and 2.50 eV along c.", "Up to 9 eV, the mean ε₂, smoothed by 0.1 eV, has peaks of 12 at 2.8 eV, 12 at 3.5 eV and 7.2 at 5.9 eV.", "The mean index rises by 1.0384 from 656 to 486 nm, for an Abbe number of 2.3, which doesn't count, since the crystal absorbs at or near those wavelengths.", "Sunlight (AM1.5G) offers 12.2 mA/cm² above the band gap of 2.12 eV, of which a film 500 nm thick on a mirror, with no reflection at its front, absorbs 8.4 by direct transitions. With only the radiative loss of a perfect absorber with that gap, a film's efficiency would be 14.0%.", "Spin–orbit coupling, which is left out, narrows the least direct gap by 0.28 eV, and may move the onsets by as much. The absorption at 589 nm could then be much stronger. A solar cell's efficiency could be far from this one.", "The remaining notes are on the crystal's structure and ground state.", "The crystal's relaxation began in space group Pm with 6 atoms in the primitive cell, and ended within 0.03 Å of the higher symmetry of space group Ama2."]}, "run_times": {"this_property": ["HSE06 single point with band energies (6 atoms, 150 k-points, bands at 13 k-points): 17 s on 16 vCPUs (AMD EPYC).", "r²SCAN+rVV10 single point with independent-particle optics (6 atoms, 140 k-points, 70-point k-mesh for the optics, 71 bands, k·p interpolation between the k-points): 47 s on 4 vCPUs (Intel Xeon).", "r²SCAN+rVV10 single point with independent-particle optics (6 atoms, 140 k-points, 1 k-point for the optics, 21 empty bands): 35 s on 4 vCPUs (Intel Xeon).", "Together these used 10 vCPU-minutes."]}}